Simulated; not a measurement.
{"formula": "Rb2Mn3O4", "space_group": "C2/c", "property": "magnetic ground state among collinear orders", "method": {"name": "r²SCAN+U (U = 1.7 eV on Mn)", "program": "dft", "known_error": "On oxides and halides with a U in our tests, it told rightly whether a magnet has a net moment or is an antiferromagnet in 158 of 184, missed measured ordered moments by 0.3 μB on average, and gave an order to 10 of 11 that really have none. Its competing phases and elements may have used one too. Put on one zero, their energies agreed within 0.13 meV per atom in nine of ten, but about one magnetic run in fifty ended in another state."}, "notes": ["The moments are spins alone, and a site's is that within a sphere whose radius is about 0.4 of its atom's shortest bond.", "A label such as Mn1 counts that element's sites, in the structure's order.", "In our tests on oxides of divalent Mn or Ni, the gap in r²SCAN with a U was mostly too narrow, by up to 1.8 eV."], "caution": "Some of these results are doubtful; see the notes after them.", "structure": {"cell": {"a": 15.507, "b": 6.693, "c": 5.851, "beta": 101.83}, "sites": [["Rb", "8f", 0.1156, 0.1251, 0.4953], ["Mn", "4e", 0, 0.5195, 0.25], ["Mn", "8f", 0.1936, 0.3856, 0.0825], ["O", "8f", 0.0614, 0.3297, 0.0419], ["O", "8f", 0.2412, 0.3746, 0.7815]], "relaxed_in": "r²SCAN+U (U = 1.7 eV on Mn)", "starting_structure": "a calculated one from the Materials Project"}, "values": {"magnetic_order": "antiferromagnetic", "kind_of_order_is_decided_in_this_method": true, "net_moment_μB_per_formula_unit": 0.0, "site_moments_μB": {"Mn1": [3.98, -3.98], "Mn2": [3.95, -3.95], "O1": [0.05, -0.05], "O2": [0.04, -0.04]}, "list_of_orders": [{"order": "the ground state's order (spins opposed in all of the Mn2–Mn2 pairs at 2.91 Å, all of the Mn1–Mn1 pairs at 3.02 Å, all of the Mn1–Mn2 pairs at 3.32 Å and none of the Mn2–Mn2 pairs at 4.06 Å)", "energy_meV_per_magnetic_atom": -107}, {"order": "spins opposed in all of the Mn2–Mn2 pairs at 2.91 Å, half of the Mn1–Mn1 pairs at 3.02 Å, all of the Mn1–Mn2 pairs at 3.32 Å and half of the Mn2–Mn2 pairs at 4.06 Å", "energy_meV_per_magnetic_atom": -105}, {"order": "spins opposed in half of the Mn2–Mn2 pairs at 2.91 Å, half of the Mn1–Mn1 pairs at 3.02 Å, all of the Mn1–Mn2 pairs at 3.32 Å and all of the Mn2–Mn2 pairs at 4.06 Å", "energy_meV_per_magnetic_atom": -103}, {"order": "parallel spins", "energy_meV_per_magnetic_atom": 0}]}, "ground_state": {"method": "r²SCAN+U", "program": "dft", "energy_above_hull_meV_per_atom": 0}, "notes_on_the_results": {"notes": ["By their coarse meshes of k-points, the list's energies can be several meV off.", "Spins are opposed in all of the Mn2–Mn2 pairs at 2.83 Å and in all of the Mn1–Mn1 pairs at 2.94 Å. The spins form (001) layers 1.0 Å apart, three up and three down. The pairs that O bridges at over 140° are Mn–O–Mn at 4.09 Å (166°), all parallel.", "This is the lowest state found from 21 collinear starts. The list's distances and energies, per Mn, are from rougher runs with fewer k-points, on the structure relaxed from parallel spins. With the two compared states relaxed and with the full k-points, this state lies 124 meV per Mn below parallel spins. The list leaves out further states, from −103 up.", "By our own fit to the orders' energies, the couplings compete. So a non-collinear order, which this search leaves out, is likely to be lower."]}}